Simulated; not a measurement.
{"formula": "Li2AgVSe4", "space_group": "I-4", "property": "relaxed structure and formation energy", "method": {"name": "r²SCAN", "program": "dft", "known_error": "On compounds other than oxides and halides in our tests, it missed measured formation enthalpies by 0.06 eV per atom and volumes by 1.6% on average. Its competing phases and elements may have used any of our builds. Put on one zero, their energies agreed within 0.13 meV per atom in nine of ten, but about one magnetic run in fifty ended in another state."}, "notes": ["A learned potential took the relaxation's first steps, and DFT finished it. No distortion of lower symmetry was looked for, except any that an order of spins or orbitals brings, so the crystal may be unstable against one.", "The hull is built from a list of measured and predicted phases of these elements, in the same method. Most of those were relaxed by a learned potential and then loosely by DFT, which in a few left the potential's cell as it was.", "In our tests the cohesive energies of 22 transition metals missed by 0.4 eV per atom on average, and a compound carries its elements' errors in proportion.", "A label such as Li1 counts that element's sites, in the structure's order.", "The formation energy is relative to bcc Li, fcc Ag, bcc V and trigonal Se.", "Our list of phases has no other structure of this formula, so none was compared.", "r²SCAN puts Cu's and Ag's filled d levels too high, so such a compound's gap is typically 0.6 to 1.1 eV too narrow, and can close."], "structure": {"cell": {"a": 5.871, "c": 11.321}, "sites": [["Li", "2a", 0, 0, 0], ["Li", "2c", 0, 0.5, 0.25], ["Ag", "2b", 0, 0, 0.5], ["V", "2d", 0, 0.5, 0.75], ["Se", "8g", 0.2204, 0.2672, 0.8644]], "relaxed_in": "r²SCAN", "before_relaxation": {"source": "a calculated one from the Alexandria database", "space_group": "I-4", "cell": {"a": 5.899, "c": 11.469}, "sites": [["Li", "2a", 0, 0, 0], ["Li", "2c", 0, 0.5, 0.25], ["Ag", "2b", 0, 0, 0.5], ["V", "2d", 0, 0.5, 0.75], ["Se", "8g", 0.2207, 0.2665, 0.8641]]}}, "values": {"formation_energy_eV_per_atom": -0.846, "energy_above_hull_meV_per_atom": 43, "cohesive_energy_eV_per_atom": 3.45, "band_gap_eV": 0.78, "gap_is_direct": false, "least_direct_gap_eV": 1.18, "density_g_per_cm3": 4.16, "volume_Å3_per_atom": 24.39, "magnetic_order": "none", "dimensions_of_bonding": 3, "is_polar": false, "nearest_neighbours_Å": {"V–Se": 2.28, "Li–Se": 2.55, "Ag–Se": 2.63}, "neighbours": {"Li1": "4 Se at 2.55 Å [LiSe₄ tetrahedron]", "Li2": "4 Se at 2.61 Å [LiSe₄ tetrahedron, angles 104 to 121°]", "Ag": "4 Se at 2.63 Å [AgSe₄ tetrahedron]", "V": "4 Se at 2.28 Å [VSe₄ tetrahedron]", "Se": "1 V at 2.28 Å, 2 Li at 2.55 and 2.61 Å and 1 Ag at 2.63 Å"}, "lowest_mixture_of_other_formulas": [{"formula": "LiV2Se4", "space_group": "C2/m", "share_of_atoms": 0.438, "formation_energy_eV_per_atom": -1.046, "structure_is_by_analogy": true}, {"formula": "Li2Se", "space_group": "Fm-3m", "share_of_atoms": 0.281, "formation_energy_eV_per_atom": -1.429, "structure_is_from": "the Materials Project"}, {"formula": "AgSe2", "space_group": "Pnnm", "share_of_atoms": 0.188, "formation_energy_eV_per_atom": -0.088, "structure_is_by_analogy": true}, {"formula": "Ag2Se", "space_group": "P2_12_12_1", "share_of_atoms": 0.094, "formation_energy_eV_per_atom": -0.132, "structure_is_from": "the Materials Project"}], "energy_above_that_mixture_meV_per_atom": 43}, "notes_on_the_results": {"notes": ["Through its 4 Se, each Li shares corners with 4 Li (Li–Se–Li 104°), 4 Ag and 4 V. Through its 4 Se, Ag shares corners with 8 Li and 4 V. Through its 4 Se, V shares corners with 8 Li and 4 Ag.", "No lower state came from starting with parallel spins.", "The band gap is indirect, from the zone-boundary point k = (0.5, 0.5, 0) to the zone-boundary point k = (0, 0, 1). The least direct gap lies at the zone-boundary point k = (0, 0, 1). Here k is in the reciprocal axes of the conventional cell."]}, "run_times": {"relaxation_and_ground_state": ["The learned potential PET-OMat, first guess at the structure, which DFT may not use (8 atoms): 9 s on 4 vCPUs (Intel Xeon).", "r²SCAN single point, 5 runs (8 atoms): from 5 s (75 k-points, light settings) to 22 s (256 k-points) on 4 vCPUs (Intel Xeon), summing to 70 s.", "r²SCAN relaxation (8 atoms, 5×5×5 k-mesh, 5 steps): 22 s on 4 vCPUs (Intel Xeon).", "r²SCAN single point with band energies, 2 runs (8 atoms, 128 k-points): 12 s (bands at 8 k-points) and 28 s (bands at 98 k-points) on 4 vCPUs (Intel Xeon).", "Together these used 9.4 vCPU-minutes."]}}